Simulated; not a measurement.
{"material": "amorphous Si₃N₄", "defect": "Si in place of N", "method": "These results are calculated by density functional theory, in the hybrid HSE06 unless a key names another functional. The film is modelled by 6 periodic cells, with no surface, which were chosen from 32 for a low energy, a wide gap and few dangling bonds. First learned NEP potentials quenched them from the melt at about 20 K/ps and a chosen density, with springs against gas molecules, and the learned PET-MAD-S 1.6 annealed those. r²SCAN then aged each by keeping whichever of over 100 local disturbances lowered it, and r²SCAN+rVV10 relaxed it to zero stress. Plain r²SCAN then relaxed its atoms once more. Each site is a random N atom of a cell. The film only relaxes about the defect, and isn't melted or annealed with it, so an impurity that was there during growth may be bonded otherwise. Our plane-wave PAW DFT code relaxed each charge at fixed volume and spin, first in r²SCAN (500 eV) from distorted starts and from the neighbouring charges' structures, and then in HSE06 (450 eV) from the best of those, at Γ. Spin–orbit coupling and zero-point motion are left out. Charged cells have Kumagai and Oba's correction, and vertical levels that of Gake et al., both in our own code, with the film's dielectric constants from perturbation theory in r²SCAN, at Γ in one to three of its cells.", "known_error": "In our tests, mostly on vacancies, H and main-group guests in oxides and nitrides, a site's thermodynamic level in HSE06 moved by 0.05 eV in VASP at the same structures (root mean square), by 0.2 in a cell four times as large, and by 0.2 with 60% more starts, which moved a mean of six sites by 0.1. Most hardly moved, and a few by 1 eV or more. Those starts moved HSE06's vertical levels by 0.4 eV, and formation energies in both HSE06 and r²SCAN by 0.2, apart from two sites in Si₃N₄. Where we compared them, HSE06's gaps of such cells lay from about 1.5 eV under measured ones (SiO₂ and AlN) to about 1 over (Nb₂O₅), so whether a level near an edge is in a real film's gap isn't settled.", "check_against_measurements": "We found no measured level of an identified defect in an amorphous nitride. In HSE06, eleven vertical levels in amorphous oxides were 0.9 eV from measured absorption, photoemission and detrapping energies (root mean square), which misses our bar of 0.6, though an absorption also has the attraction that these leave out. The error in a change was 1.2 eV, against 2.1 for predicting none. HSE06's thermodynamic levels in two silicate glasses failed against redox potentials in melts: under 80% of pairs were in order, and changes were worse than predicting none. A melt compensates each charge and these cells don't, and the errors follow the defect's charge, by about 1 eV for each unit.", "warnings": ["Some of these results are doubtful; see the notes after them."], "definitions": "A level is the Fermi level at which two relaxed charges are equal in energy, whatever barrier lies between them. A vertical level keeps the atoms of its first charge, and has no attraction between electron and hole. Each method's edges are its own highest filled and lowest empty levels of the same cell with nothing added. They can be tail states, and they and the film's own traps can lie on the miscoordinated atoms that a fast quench leaves. U is the level at which a charge gains an electron less that at which it loses one. It is given only at sites where every carrier is on or beside the defect, so its mean needn't be the difference of the mean levels. A carrier counts as spread if under about half of it lies in a sphere of 15 atoms' volume. So small a cell can't hold a shallow, hydrogen-like state. A state with no unpaired electron is spin-restricted. Each method has its own state of each charge, which is the lowest that it found, except that one with a spread carrier has to be 0.7 eV lower to count, and one with a carrier trapped elsewhere 0.5 eV. Charges that weren't tried can be lower, as the film itself can trap further carriers. A bond is any contact within 0.45 Å of the covalent radii's sum that no third atom bridges at over 80°. Formation energies have the Fermi level at the method's own valence edge, and exchange atoms with Si and N₂ molecules. They leave out what the glass itself gained, where undoing the defect shows a gain. An atom's spin or share is that in its Voronoi cell.", "charges_tried": ["+2", "+1", "0", "−1"], "site": "3 of 6", "place_angstrom": [4.54, 5.79, 5.53], "bonds_of_the_N_that_was_there_in_r2scan": "Si at 1.86, Si at 1.87, Si at 1.92, Si at 2.04 Å", "the_host_cells_atoms_by_number_of_bonds_in_r2scan": {"N": {"2": 2, "3": 58, "4": 4}, "Si": {"4": 46, "5": 2}}, "structure_before_relaxing_made_from_the_r2scan_host": {"lattice_angstrom": [[10.363, -0.041, -0.136], [-0.044, 10.863, -0.003], [-0.137, -0.004, 10.615]], "positions_angstrom": {"N1": [3.04, 2.51, 8.43], "N2": [-0.09, 9.05, 1.24], "N3": [1.96, 9.87, 6.26], "N4": [-0.07, 11.38, 4.75], "N5": [0.28, 3.41, 8.57], "N6": [6.81, 1.57, 6.49], "N7": [0.49, 6.35, 8.91], "N8": [5.92, 7.85, 3.99], "N9": [4.31, 0.57, 6.84], "N10": [3.05, 3.86, 4.14], "N11": [4.93, 1.54, 4.39], "N12": [10.06, 4.34, 0.41], "N13": [9.51, 6.53, 1.94], "N14": [2.11, 1.58, 4.83], "N15": [7.26, 5.48, 0.38], "N16": [8.99, 7.84, 4.51], "N17": [4.69, 0.67, 9.92], "N18": [4.78, 9.0, 10.05], "N19": [0.64, 0.8, 7.42], "N20": [9.69, 5.72, 6.24], "N21": [2.15, 7.24, 5.91], "N22": [6.83, 2.34, 9.8], "N23": [4.6, 6.34, 0.4], "N24": [0.63, 3.12, 2.92], "N25": [9.13, 1.8, 0.97], "N26": [2.05, 4.66, 6.71], "N27": [8.69, 7.51, 9.84], "N28": [7.23, 5.23, 6.66], "N29": [8.1, 3.93, 2.38], "N30": [4.66, 8.51, 6.81], "N31": [4.69, 3.41, 6.43], "N32": [3.4, 6.92, 8.5], "N33": [0.88, 5.75, 4.14], "N34": [4.69, 3.61, 0.44], "N35": [1.81, 2.39, 0.62], "N36": [10.05, 8.76, 7.19], "N37": [7.55, 8.2, 1.79], "N38": [2.55, 10.18, 0.77], "N39": [6.65, 3.65, 4.76], "N40": [8.69, -0.62, 2.88], "N41": [6.31, 1.79, 1.8], "N42": [3.6, 1.41, 2.37], "N43": [8.1, 1.71, 3.92], "N44": [7.56, 7.81, 6.54], "N45": [8.73, 0.95, 8.56], "N46": [0.87, 8.62, 3.64], "N47": [9.04, 2.95, 6.47], "N48": [3.75, 7.38, 2.89], "N49": [0.96, 0.48, 2.42], "N50": [7.62, 5.99, 4.08], "N51": [3.59, 9.48, 4.52], "N52": [2.67, 10.45, 8.66], "N53": [5.63, 10.14, 2.57], "N54": [8.56, 5.0, 8.76], "N55": [6.17, 7.05, 8.76], "N56": [2.23, 7.42, 0.35], "N57": [7.39, 10.55, 0.2], "N58": [5.56, 5.2, 2.7], "N59": [2.22, 4.71, 9.71], "N60": [8.18, 10.38, 5.86], "N61": [0.71, 9.08, 9.41], "N62": [2.53, 4.99, 1.76], "N63": [6.62, 9.94, 8.14], "Si64": [9.86, 1.98, 7.73], "Si65": [3.51, 10.14, 10.1], "Si66": [7.54, 6.21, 9.46], "Si67": [3.42, 2.16, 3.93], "Si68": [7.61, 0.29, 7.33], "Si69": [-0.07, 7.1, 3.56], "Si70": [3.61, 1.02, 8.36], "Si71": [1.25, 0.56, 5.87], "Si72": [4.93, 6.43, 3.76], "Si73": [6.28, 8.32, 7.52], "Si74": [5.98, 10.22, 9.72], "Si75": [1.0, 5.84, 5.91], "Si76": [5.22, 0.94, 2.8], "Si77": [3.81, 9.92, 6.21], "Si78": [7.52, 7.58, 3.44], "Si79": [2.05, 8.69, 4.9], "Si80": [8.7, 0.21, 4.36], "Si81": [7.75, 2.52, 5.39], "Si82": [1.98, 3.71, 8.28], "Si83": [2.07, 6.41, 9.5], "Si84": [8.74, 4.54, 7.14], "Si85": [10.15, 4.77, 9.37], "Si86": [2.92, 3.82, 0.46], "Si87": [9.01, 7.86, 0.9], "Si88": [2.27, 0.89, 1.43], "Si89": [0.0, 9.91, 2.71], "Si90": [6.99, 4.6, 3.44], "Si91": [5.61, 5.08, 0.93], "Si92": [0.8, 1.6, 3.7], "Si93": [5.21, 1.77, 6.05], "Si94": [1.71, 4.5, 3.22], "Si95": [7.26, 9.9, 1.81], "Si96": [1.07, 9.98, 7.97], "Si97": [3.63, 7.11, 6.8], "Si98": [0.2, 2.86, 1.2], "Si99": [5.88, 4.57, 6.0], "Si100": [3.42, 4.32, 5.73], "Si101": [7.94, 2.22, 2.23], "Si102": [5.66, 2.2, 0.15], "Si103": [3.22, 6.58, 1.46], "Si104": [8.75, 5.05, 1.27], "Si105": [8.83, 8.81, 6.04], "Si106": [4.71, 7.31, 9.63], "Si107": [1.38, 8.93, 0.37], "Si108": [10.0, 7.84, 8.69], "Si109": [8.15, 6.4, 5.68], "Si110": [8.03, 1.26, 10.16], "Si111": [4.7, 8.87, 3.36], "Si112": [4.54, 5.79, 5.53]}}, "gap_in_hse06_ev": 4.19, "gap_in_r2scan_ev": 3.3, "levels": [{"charges": "+2/+1", "above_valence_edge_in_hse06_ev": -0.1, "below_conduction_edge_in_hse06_ev": 4.28, "above_valence_edge_in_r2scan_ev": -0.54, "notes_on_hse06": ["Here it lies below the valence edge, so charge +2 is at best metastable."]}, {"charges": "+1/0", "above_valence_edge_in_hse06_ev": 2.51, "below_conduction_edge_in_hse06_ev": 1.68, "above_valence_edge_in_r2scan_ev": 1.79}, {"charges": "0/−1", "above_valence_edge_in_hse06_ev": 1.32, "below_conduction_edge_in_hse06_ev": 2.86, "above_valence_edge_in_r2scan_ev": 0.72}, {"charges": "+1/−1", "above_valence_edge_in_hse06_ev": 1.92, "below_conduction_edge_in_hse06_ev": 2.27, "above_valence_edge_in_r2scan_ev": 1.26}], "vertical_levels": [{"from_charge": "+2", "to_charge": "+1", "above_valence_edge_in_hse06_ev": 0.7, "below_conduction_edge_in_hse06_ev": 3.48}, {"from_charge": "+1", "to_charge": "0", "above_valence_edge_in_hse06_ev": 3.74, "below_conduction_edge_in_hse06_ev": 0.45}, {"from_charge": "0", "to_charge": "+1", "above_valence_edge_in_hse06_ev": 0.7, "below_conduction_edge_in_hse06_ev": 3.48}, {"from_charge": "0", "to_charge": "−1", "above_valence_edge_in_hse06_ev": 3.15, "below_conduction_edge_in_hse06_ev": 1.04}, {"from_charge": "−1", "to_charge": "0", "above_valence_edge_in_hse06_ev": 0.35, "below_conduction_edge_in_hse06_ev": 3.83}], "u_by_charge_in_hse06_ev": {"+1": 2.61, "0": -1.18}, "states_in_hse06": [{"charge": "+2", "unpaired_electrons": 1, "carriers": "on or beside the defect", "formation_energy_in_r2scan_ev": 4.06, "correction_included_in_hse06_ev": 0.86, "bonds_of_the_added_Si": "N at 1.86, Si at 2.22, Si at 2.30, Si at 2.47 Å", "new_bonds_between_anions": ["N10–Si112 at 1.86 Å"], "atoms_with_most_spin": [{"atom": "Si112", "spin": 0.27}, {"atom": "N21", "spin": 0.22, "from_the_added_atom_angstrom": 2.8, "bonds": "Si at 1.75, Si at 1.81, Si at 1.86 Å"}, {"atom": "Si99", "spin": 0.15, "from_the_added_atom_angstrom": 2.3, "bonds": "N at 1.66, N at 1.72, N at 1.72, Si at 2.30 Å"}], "other_minima": [{"uncorrected_energy_over_this_in_hse06_ev": -0.34, "unpaired_electrons": 1, "carriers": "some trapped elsewhere in the film"}], "unpaired_electrons_tried_in_either_method": [1, 3], "starts": {"HSE06": 2, "r²SCAN": 17}, "largest_force_ev_per_angstrom": 0.012, "relaxed_positions_of_atoms_that_moved_over_0.15_angstrom": {"N1": [2.75, 2.45, 7.89], "N5": [0.16, 3.3, 8.78], "N10": [3.09, 4.02, 4.43], "N14": [2.2, 1.84, 5.09], "N26": [1.81, 4.5, 6.79], "N31": [4.65, 3.17, 6.44], "N32": [3.29, 6.98, 8.59], "N48": [3.85, 7.56, 2.64], "N58": [5.61, 5.19, 2.54], "Si67": [3.53, 2.27, 3.95], "Si72": [5.03, 6.54, 3.43], "Si82": [1.76, 3.72, 8.41], "Si85": [10.0, 4.75, 9.41], "Si93": [5.29, 1.61, 6.02], "Si97": [3.48, 7.08, 6.93], "Si99": [5.81, 4.35, 5.99], "Si100": [2.88, 3.23, 6.26], "Si112": [4.02, 5.49, 5.11]}}, {"charge": "+1", "unpaired_electrons": 0, "carriers": "on or beside the defect", "lowest_of_the_charges_tried_at_fermi_levels": "below 1.92 eV", "formation_energy_in_r2scan_ev": 3.52, "correction_included_in_hse06_ev": 0.23, "bonds_of_the_added_Si": "N at 1.93, Si at 2.20, Si at 2.20, Si at 2.36 Å", "new_bonds_between_anions": ["N10–Si112 at 1.93 Å"], "unpaired_electrons_tried_in_either_method": [0, 2], "starts": {"HSE06": 1, "r²SCAN": 13}, "largest_force_ev_per_angstrom": 0.021, "relaxed_positions_of_atoms_that_moved_over_0.15_angstrom": {"N1": [2.75, 2.46, 7.88], "N4": [0.02, 11.5, 4.8], "N5": [0.15, 3.3, 8.78], "N10": [3.12, 4.02, 4.44], "N14": [2.2, 1.84, 5.09], "N21": [1.9, 7.29, 6.02], "N26": [1.81, 4.51, 6.79], "N28": [7.12, 5.12, 6.63], "N31": [4.67, 3.14, 6.46], "N48": [3.87, 7.56, 2.63], "N58": [5.62, 5.19, 2.53], "Si67": [3.55, 2.28, 3.96], "Si72": [5.02, 6.53, 3.44], "Si82": [1.76, 3.72, 8.4], "Si85": [10.0, 4.75, 9.41], "Si93": [5.3, 1.6, 6.03], "Si97": [3.44, 7.04, 6.85], "Si99": [5.8, 4.35, 5.93], "Si100": [2.91, 3.26, 6.26], "Si109": [8.01, 6.32, 5.68], "Si112": [4.1, 5.52, 5.17]}}, {"charge": "0", "unpaired_electrons": 1, "carriers": "on or beside the defect", "formation_energy_in_r2scan_ev": 5.31, "bonds_of_the_added_Si": "Si at 2.18, Si at 2.21, Si at 2.22, Si at 2.53 Å", "atoms_with_most_spin": [{"atom": "Si112", "spin": 0.45}, {"atom": "N10", "spin": 0.14, "from_the_added_atom_angstrom": 2.7, "bonds": "Si at 1.75, Si at 1.78, Si at 1.85 Å"}, {"atom": "Si100", "spin": 0.1, "from_the_added_atom_angstrom": 2.5, "bonds": "N at 1.75, N at 1.75, N at 1.85, N at 1.90, Si at 2.53 Å"}], "unpaired_electrons_tried_in_either_method": [1], "starts": {"HSE06": 1, "r²SCAN": 14}, "largest_force_ev_per_angstrom": 0.041, "relaxed_positions_of_atoms_that_moved_over_0.15_angstrom": {"N1": [2.8, 2.58, 7.77], "N5": [0.17, 3.33, 8.75], "N6": [6.93, 1.49, 6.43], "N10": [3.01, 3.74, 4.44], "N17": [4.64, 0.8, 9.82], "N21": [1.96, 7.33, 6.03], "N26": [1.85, 4.65, 6.84], "N30": [4.56, 8.58, 6.94], "N31": [4.84, 3.2, 6.57], "N32": [3.27, 7.05, 8.66], "N48": [3.83, 7.53, 2.72], "N52": [2.55, 10.66, 8.68], "N56": [2.11, 7.34, 0.45], "N62": [2.62, 4.96, 1.91], "Si70": [3.55, 1.13, 8.23], "Si72": [5.0, 6.52, 3.53], "Si82": [1.77, 3.77, 8.36], "Si93": [5.33, 1.66, 6.02], "Si94": [1.78, 4.46, 3.37], "Si97": [3.45, 7.22, 6.98], "Si99": [5.91, 4.41, 6.0], "Si100": [3.19, 3.68, 6.28], "Si112": [4.31, 5.81, 5.5]}}, {"charge": "−1", "unpaired_electrons": 0, "lowest_of_the_charges_tried_at_fermi_levels": "above 1.92 eV", "formation_energy_in_r2scan_ev": 6.03, "correction_included_in_hse06_ev": 0.15, "bonds_of_the_added_Si": "Si at 2.17, Si at 2.18, Si at 2.18, Si at 2.18 Å", "unpaired_electrons_tried_in_either_method": [0], "starts": {"HSE06": 1, "r²SCAN": 9}, "largest_force_ev_per_angstrom": 0.019, "relaxed_positions_of_atoms_that_moved_over_0.15_angstrom": {"N8": [6.0, 7.98, 3.88], "N21": [1.99, 7.32, 6.04], "N26": [1.92, 4.52, 6.72], "N28": [7.32, 5.08, 6.68], "N30": [4.59, 8.66, 6.98], "N32": [3.29, 7.07, 8.65], "N48": [3.86, 7.54, 2.69], "Si72": [5.04, 6.55, 3.5], "Si97": [3.49, 7.3, 7.0], "Si100": [3.35, 4.19, 5.78], "Si112": [4.5, 6.02, 5.55]}}], "notes_on_the_results": {"warnings": ["In Si₃N₄, in both HSE06 and r²SCAN, a longer search lowered a few sites of defects in place of N by 2 eV or more, as the network rebonded about them, so these formation energies are the least settled."]}}